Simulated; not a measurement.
{"formula": "Rb2K2RhO4", "space_group": "C2/m", "property": "refractive index and optical absorption", "method": {"name": "r²SCAN by independent particles, moved to HSE06's gap, without excitons, local fields, phonons or spin–orbit coupling", "program": "dft", "known_error": "We have no test on magnets, and in our tests on 54 other crystals with direct gaps over 1.2 eV, it missed the refractive index measured below the gap by 3% on average."}, "notes": ["The onsets share the error of HSE06's gap. In our one test on a magnet of a 4d or 5d metal HSE06's gap was about 2 eV wider than the measured one, and in 44 magnetic insulators of 3d metals it missed by 0.7 eV on average.", "The remaining notes are on the crystal's structure and ground state.", "r²SCAN can choose the wrong magnetic order, or give one to a crystal that really has none."], "caution": "Some of these results are doubtful; see the notes after them.", "values": {"refractive_index_at_long_wavelengths": 1.92, "electronic_permittivity": 3.69, "refractive_index_at_589_nm": 2.05, "refractive_index_at_589_nm_by_polarisation": {"at 27° from a": 1.69, "at 3° from b": 2.2, "at 40° from c": 2.23}, "birefringence_at_long_wavelengths": 0.395, "birefringence_at_589_nm": 0.539, "abbe_number": null, "onset_of_direct_absorption_at_1_per_μm_eV": 2.6, "onset_above_band_gap_eV": 0.03, "onset_of_direct_absorption_at_10_per_μm_eV": 3.36, "direct_absorption_at_589_nm_per_μm": 0, "efficiency_of_an_ideal_solar_cell_0.5_μm_thick_by_direct_absorption_percent": 7.7}, "structure": {"cell": {"a": 9.072, "b": 6.382, "c": 6.383, "beta": 103.23}, "sites": [["Rb", "4i", 0.1898, 0, 0.5879], ["K", "4i", 0.3726, 0, 0.1241], ["Rh", "2a", 0, 0, 0], ["O", "8j", 0.1008, 0.2114, 0.1928]], "relaxed_in": "r²SCAN", "starting_structure": "a calculated one, made by putting other elements into a structure from the Materials Project or the Crystallography Open Database and relaxing it with the learned potential PET-OMat"}, "ground_state": {"method": "r²SCAN", "program": "dft", "energy_above_hull_meV_per_atom": 0, "magnetic_order": "antiferromagnetic"}, "notes_on_the_results": {"notes": ["Every transition is moved up by 1.31 eV, which makes the least direct gap 2.58 eV, as in HSE06. That is also its band gap, to within 0.02 eV.", "The transition across r²SCAN's least direct gap is forbidden or nearly so: its Kane energy 2|p|²/m is under 0.01 eV. No transition at that point up to 3.0 eV higher has a mean Kane energy of 1 eV.", "Some polarisation reaches 1 per μm at 2.58 eV, and each has done so by 2.87 eV. But they don't all reach it at once until 3.35 eV.", "Up to 10 eV, the mean ε₂, smoothed by 0.1 eV, has 5 peaks, of which the lowest in energy and the most prominent are 6.7 at 3.5 eV, 4.3 at 4.4 eV, 3.5 at 7.0 eV and 5.8 at 8.2 eV.", "The mean index rises by 0.1718 from 656 to 486 nm, for an Abbe number of 6.1, which doesn't count, since the crystal absorbs at or near those wavelengths.", "Sunlight (AM1.5G) offers 5.4 mA/cm² above the band gap of 2.57 eV, of which a film 500 nm thick on a mirror, with no reflection at its front, absorbs 3.7. With only the radiative loss of a perfect absorber with that gap, a film's efficiency would be 7.7%. That is as uncertain as the absorption near the edge.", "The shift exceeds the gap that it corrects, so the strength of the absorption near the edge is uncertain. Where that absorption is strong, the index is uncertain too, even at long wavelengths. In a magnet one shift for all transitions is crude, and those within an ion's own shell, which colour many such crystals, are missing.", "The remaining notes are on the crystal's structure and ground state.", "Without a U, the gap in r²SCAN of a compound with moments on an open d shell can be several times too narrow.", "The ground state leaves out spin–orbit coupling, which is strong on Rh, and can change or remove the moments, and with them the order and any gap."]}, "run_times": {"this_property": ["HSE06 single point with band energies (18 atoms, 24 k-points, bands at 5 k-points, spin-polarised): 38 s on 16 vCPUs (AMD EPYC).", "r²SCAN single point with independent-particle optics (18 atoms, 120 k-points, 157 bands, k·p interpolation between the k-points, spin-polarised): 76 s on 16 vCPUs (Intel Xeon).", "r²SCAN single point with independent-particle optics (18 atoms, 120 k-points, 1 k-point for the optics, 36 empty bands, spin-polarised): 49 s on 16 vCPUs (AMD EPYC).", "Together these used 43 vCPU-minutes."]}}